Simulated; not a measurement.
{"formula": "Te7O6F30", "space_group": "P-1", "property": "orbital make-up of the electronic states", "method": {"name": "r²SCAN+rVV10, with Löwdin's projections of the states", "program": "our DFT code", "known_error": "In our tests on 61 crystals, our DFT code and VASP agreed within 0.05 eV on a centre and 1 point on a share nine times in ten, but another choice of orbitals often changes a share by 10 to 60% of itself, and typically moves a centre by 0.1 eV, or by 0.3 for an early metal's d and 0.7 for a metal's p."}, "notes": ["Our DFT code projects the states on free atoms' orbitals, made orthogonal by Löwdin's method, and our own script averages over energy, so counts and shares are approximate.", "A shell's centre is the mean energy of the middle 80% of its filled states, over all its element's atoms, and its marks are the means around their 10% and 90% points. Its count includes its share of the bonds, so a formally empty shell has one too.", "What a shell has below the lowest energy that is counted, as in the 2s bands of N, O and F, is left out, so its count can be short.", "Energies are from the valence-band top, and states are counted down to −12 eV, or −17 for Te 5s. A shell may have gaps between its marks, so its centre is a mean and needn't be a level. Weight in a distant band can pull a mark far out, and the centre too.", "The shares of the highest filled and the lowest empty state are means over any states that are degenerate with them. Those within 0.3 eV can differ, since a flatter band nearby can outweigh that state.", "The rest of the states lies in shells that aren't named, such as most elements' outer s, or in no orbital, as between the atoms.", "These states are calculated without spin–orbit coupling, which would split Te 5p.", "The remaining notes are on the crystal's structure and ground state.", "In a crystal of molecules, the gap in r²SCAN+rVV10 was typically 35 to 45% narrower than by G₀W₀ in our tests."], "values": {"filled_shells": {"Te 5s": {"electrons_per_atom": 0.7, "centre_eV": -9.47, "lower_mark_eV": -10.9, "upper_mark_eV": -7.9}, "Te 5p": {"electrons_per_atom": 1.1, "centre_eV": -5.31, "lower_mark_eV": -6.8, "upper_mark_eV": -3.2}, "O 2p": {"electrons_per_atom": 5.0, "centre_eV": -1.95, "lower_mark_eV": -6.8, "upper_mark_eV": -0.2}, "F 2p": {"electrons_per_atom": 5.5, "centre_eV": -2.53, "lower_mark_eV": -5.2, "upper_mark_eV": -1.3}}, "shares_within_0.3_eV_of_the_valence_band_top_percent": {"O 2p": 89, "F 2p": 9, "Te 5p": 1, "the rest": 1}, "shares_within_0.3_eV_of_the_conduction_band_bottom_percent": {"Te 5s": 41, "F 2p": 24, "O 2p": 23, "Te 5p": 2, "the rest": 9}, "shares_of_the_highest_filled_state_percent": {"O 2p": 88, "F 2p": 10, "Te 5p": 1, "the rest": 1}, "shares_of_the_lowest_empty_state_percent": {"Te 5s": 43, "F 2p": 25, "O 2p": 21, "Te 5p": 1, "the rest": 10}}, "structure": {"cell": {"a": 8.507, "b": 8.746, "c": 8.763, "alpha": 114.68, "beta": 99.55, "gamma": 99.38}, "sites": [["Te", "1a", 0, 0, 0], ["Te", "2i", 0.2416, 0.7521, 0.756], ["Te", "2i", 0.2447, 0.079, 0.4072], ["Te", "2i", 0.2501, 0.407, 0.0846], ["O", "2i", 0.0534, 0.2284, 0.0149], ["O", "2i", 0.1241, 0.9263, 0.8305], ["O", "2i", 0.1964, 0.0595, 0.1786], ["F", "2i", 0.0531, 0.5762, 0.6836], ["F", "2i", 0.0543, 0.9118, 0.3542], ["F", "2i", 0.1294, 0.5688, 0.1479], ["F", "2i", 0.1367, 0.2515, 0.4844], ["F", "2i", 0.1981, 0.7444, 0.5402], ["F", "2i", 0.2079, 0.39, 0.8648], ["F", "2i", 0.2882, 0.7564, 0.9707], ["F", "2i", 0.2962, 0.4321, 0.3078], ["F", "2i", 0.2974, 0.1004, 0.6283], ["F", "2i", 0.3567, 0.5866, 0.68], ["F", "2i", 0.3567, 0.9094, 0.3383], ["F", "2i", 0.3744, 0.248, 0.0213], ["F", "2i", 0.4322, 0.9232, 0.823], ["F", "2i", 0.4367, 0.5826, 0.1505], ["F", "2i", 0.4365, 0.2444, 0.4628]], "relaxed_in": "r²SCAN+rVV10", "starting_structure": "a calculated one from the Materials Project"}, "ground_state": {"method": "r²SCAN+rVV10", "program": "our DFT code", "energy_above_hull_meV_per_atom": 2, "magnetic_order": "none"}, "run_times": {"this_property": ["Our DFT code, r²SCAN+rVV10 single point with density of states (43 atoms, 48 k-points, 448-point k-mesh for the density of states): 6.2 min on 16 vCPUs (Intel Xeon)."]}}